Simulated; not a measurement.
{"formula": "YPdIn", "space_group": "P-62m", "property": "vacancy", "of": {"defect": "Y vacancy", "charge": 0}, "method": {"name": "r²SCAN supercell, relaxed in a fixed cell", "program": "dft", "known_error": "In 25 pure metals the vacancy's energy was 0.3 eV from the measured one on average and up to 1.1 eV off; no alloy or metallic compound was checked, and of magnetic compounds only two oxides, whose O vacancies were 0.3 and 0.9 eV too high."}, "notes": ["It is in a supercell of 54 atoms that repeats every 10.8 Å.", "In the compound the chemical potential of Y is at most its element's, and wherever it is lower, the vacancy costs less by as much."], "caution": "The crystal's structure or ground state is in some doubt; see the notes after the results.", "structure": {"cell": {"a": 7.7, "c": 3.814}, "sites": [["Y", "3f", 0.4078, 0, 0], ["Pd", "1a", 0, 0, 0], ["Pd", "2d", "1/3", "2/3", 0.5], ["In", "3g", 0.7408, 0, 0.5]], "relaxed_in": "r²SCAN", "starting_structure": "a calculated one from the Materials Project"}, "values": {"formation_energy_with_its_atom_put_in_its_element_eV": 3.33, "the_same_with_no_atom_moved_eV": 3.51, "element_as": "hcp Y (space group P6_3/mmc, ferromagnetic in r²SCAN, unlike the real metal; the moments lower that metal by about 40 meV per Y atom)", "change_of_net_moment_muB": 0.0}, "ground_state": {"method": "r²SCAN", "program": "dft", "energy_above_hull_meV_per_atom": 0, "magnetic_order": "none"}, "notes_on_the_results": {"notes": ["Relaxing moves the nearest atoms: 5 Pd by 0.07 Å outwards on average; 6 In by 0.10 to 0.27 Å inwards.", "A learned potential (PET-OMat) gave DFT its first guess, and found no other low minimum by pushing the atoms around this vacancy.", "The remaining notes are on the crystal's structure and ground state.", "Learned potentials relaxed some other structures of this formula and put them higher, and DFT didn't calculate them, so one may still be lower."]}, "run_times": {"this_property": ["The learned potential PET-OMat, relaxations of a supercell with a vacancy (53 atoms, 1 defect position): 43 s on 16 vCPUs (AMD EPYC).", "r²SCAN relaxation in a fixed cell, 2 runs (3×3×3 k-mesh, 4 steps): 48 s (53 atoms) and 70 s (54 atoms) on 16 vCPUs (AMD EPYC).", "r²SCAN single point, 5 runs: from 43 s (53 atoms, 3×3×3 k-mesh) to 4.4 min (53 atoms, 175 k-points) on 16 vCPUs (AMD EPYC), summing to 11 min.", "r²SCAN single point (9 atoms, 162 k-points): 16 s on 4 vCPUs (AMD EPYC).", "Together these used 3.6 vCPU-hours.", "Its runs, timed or not, include those on the perfect crystal, but not any shared ones behind its element's energy."]}}